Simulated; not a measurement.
{"formula": "GaAlO3", "space_group": "Pna2_1", "property": "doping limits", "method": {"name": "r²SCAN supercells of the charged native defects, at one k-point, corrected for their size, and set against HSE06's band edges", "program": "VASP 6.6.1, with our DFT code for the band edges and the permittivity, and pydefect 0.10.1 for the correction", "known_error": "Where two crystals' limits differed by 0.75 eV or more, the one with the lower value had reached the higher measured carrier density in 26 of 26 p-type pairs, mostly against three oxides, and 36 of 47 n-type ones, and in wide gaps the limits can be too hopeful by 0.7 eV or more."}, "notes": ["The limits are from vacancies of Ga, Al and O; interstitial Ga, Al and O; the antisites O on Ga, O on Al, Ga on O, Al on O and Ga on Al. Of the sites of O, only three were calculated. Net charges are in brackets, with any spin. With its electrons paired, each is taken at its usual charges, or, if it has none, at growing charges of both signs, up to one that is too great for it, and beyond 4 only as far as its ions' full charges lead. Unpaired electrons are tried where one of those states has a level for them. A listed state needn't be the defect's stable one anywhere in the gap, and at a high charge may include carriers that the host traps beside it. The supercell has 80 atoms, and its images lie 9.8 Å apart. There, at one mean-value k-point, away from Γ, VASP relaxed 142 defect structures with PBEsol, and then, with r²SCAN, each defect's best at each charge that it held. A relaxation stops, often at its first step in the second functional, once it is predicted to gain under 4 meV more in the first or 8 meV in the second, and that gain is counted. One that runs out of steps may have up to 50 meV left. The size correction (after Kumagai and Oba) uses a static permittivity of 13.6 to 15.5 by axis.", "A limit is the Fermi level at which the first of these native defects costs nothing, and says nothing of whether a dopant dissolves or is shallow.", "The remaining notes are on the crystal's structure and ground state.", "The gap in r²SCAN is typically 20 to 30% too narrow, by our tests."], "caution": "Some of these results are doubtful; see the notes after them.", "structure": {"cell": {"a": 4.94, "b": 8.513, "c": 9.063}, "sites": [["Ga", "4a", 0.1811, 0.1495, 0], ["Ga", "4a", 0.1848, 0.8421, 0.1862], ["Al", "4a", 0.1787, 0.4659, 0.2016], ["Al", "4a", 0.1888, 0.1576, 0.4093], ["O", "4a", 0.0175, 0.6793, 0.0592], ["O", "4a", 0.0301, 0.3359, 0.0597], ["O", "4a", 0.0372, 0.0126, 0.5605], ["O", "4a", 0.1491, 0.8308, 0.8223], ["O", "4a", 0.1511, 0.5073, 0.7909], ["O", "4a", 0.1685, 0.155, 0.7954]], "relaxed_in": "r²SCAN", "starting_structure": "a calculated one from the Materials Project"}, "values": {"host_band_gap_eV": 5.28, "p_type_limit_above_valence_band_eV": 1.41, "n_type_limit_below_conduction_band_eV": 0.47, "growth_for_these_limits": "the best for each doping"}, "ground_state": {"method": "r²SCAN", "program": "our DFT code", "energy_above_hull_meV_per_atom": 30, "magnetic_order": "none"}, "notes_on_the_results": {"notes": ["Aligned by the mean electrostatic potential, HSE06's valence-band top lies 0.87 eV below r²SCAN's, and its conduction-band bottom 0.26 eV above r²SCAN's, whose gap is 4.15 eV with the supercell's settings. The chemical potentials are bounded by the crystal's competing phases, calculated in our DFT code with r²SCAN at 0 K, and by O₂ at 1000 K and 1 bar, with free energies from CODATA and the NIST-JANAF tables. Any lower form of its own formula is ignored. These energies put the crystal 30 meV per atom above its competing phases of other formulas, which is within the functional's error, so it is taken as level with them, which narrows the chemical potentials' range or fixes them.", "p-type limit: 1.41 eV, counted from the valence-band top into the gap. With the Fermi level there, interstitial Ga (3+) costs nothing. This is with chemical potentials, counted from the elements at 0 K, of −3.57 eV for Ga, −6.62 eV for Al and −1.10 eV for O, in equilibrium with O₂ gas at 1000 K and 1 bar, solid Al₂O₃ from the Materials Project and solid Ga₂O₃ from the Materials Project.", "In that growth, with the Fermi level at the valence-band top, the formation energies, in the order in which the donors would pin it, are −4.23 eV for interstitial Ga (3+), −2.13 eV for the O vacancy (2+), −4.91 eV for Al on O (5+), −4.66 eV for Ga on O (5+), −2.14 eV for Ga on O (4+, spin 1/2), −2.07 eV for Al on O (4+, spin 1/2), −1.13 eV for interstitial Al (3+), −0.27 eV for Ga on O (3+), 1.10 eV for Al on O (3+), 3.69 eV for Ga on O (2+, spin 1/2), 1.94 eV for the O vacancy (+, spin 1/2), 5.58 eV for Al on O (2+, spin 1/2), 5.52 eV for interstitial Ga (+), 5.89 eV for O on Al (+), 6.06 eV for O on Ga (+), 7.49 eV for Ga on O (+) and 9.47 eV for Al on O (+). Interstitial Ga (3+) has 6 O at 1.90 to 2.06 Å, and one Ga atom has moved 1.5 Å away from it.", "n-type limit: 0.47 eV, counted from the conduction-band bottom into the gap. With the Fermi level there, the Ga vacancy (3−) costs nothing. This is with chemical potentials, counted from the elements at 0 K, of −0.18 eV for Ga, −3.23 eV for Al and −3.36 eV for O, in equilibrium with solid Al₂O₃ from the Materials Project, solid Ga₂O₃ from the Materials Project and solid GaO from our own calculations. The limit depends on how stable solid GaO really is, for which only a predicted structure was used.", "In that growth, with the Fermi level at the conduction-band bottom, the formation energies, in the order in which the acceptors would pin it, are −1.41 eV for the Ga vacancy (3−), −0.02 eV for the Al vacancy (3−), 1.55 eV for O on Ga (5−), 2.63 eV for O on Al (5−), 1.36 eV for the Ga vacancy (2−, spin 1/2), 2.91 eV for O on Ga (4−, spin 1/2), 1.96 eV for interstitial O (2−), 4.06 eV for O on Al (4−, spin 1/2), 3.92 eV for O on Ga (3−), 2.80 eV for the Al vacancy (2−, spin 1/2), 4.40 eV for O on Al (3−), 7.00 eV for Ga on O (3−), 5.53 eV for O on Ga (2−, spin 1/2), 9.55 eV for Al on O (3−), 6.99 eV for Ga on O (2−, spin 1/2), 7.20 eV for O on Al (2−, spin 1/2), 4.68 eV for interstitial O (−, spin 1/2), 5.60 eV for Ga on O (−), 7.98 eV for Al on O (−), 9.07 eV for O on Ga (−) and 9.48 eV for O on Al (−). Where a defect costs more at a greater charge, by these energies it never takes that charge with the Fermi level in the gap. Around the Ga vacancy (3−), its 6 nearest O (at first 1.88 to 2.01 Å away) move about 0.15 Å outwards.", "HSE06 often falls short in a gap this wide. DD-RSH-CAM, a hybrid whose exact exchange follows the crystal's screening in r²SCAN, puts the band edges 7.0 eV apart, by our DFT code and without spin–orbit coupling. In oxides that is often 0.5 eV or more too wide. With its edges in place of HSE06's, the same defects would give a p-type limit of 2.69 eV and an n-type limit of 0.91 eV. In our tests on four oxides and nitrides, published n-type limits lay within about 0.2 eV of DD-RSH-CAM's, and three p-type ones between the two hybrids'.", "O on Ga (3+), O on Ga (2+), O on Al (3+), O on Al (2+) and Al on O (6+) are left out, since each doesn't hold that charge here, and takes electrons from the valence band or from distant atoms. Interstitial Ga (2+), interstitial Al (2+), Ga on Al (2−), Ga on Al (−) and Al on O (2−) are left out, since each doesn't hold that charge here, and gives electrons to the conduction band or to distant atoms. Whether a defect holds a charge was tested only in PBEsol or r²SCAN, so a state that is left out might be held with the Fermi level between r²SCAN's band edge and HSE06's.", "Another form of this crystal is 3 meV per atom lower, so this one may be unstable to a distortion that this supercell can't hold."]}, "run_times": {"this_property": ["Our DFT code, r²SCAN single point (40 atoms, 24 k-points): 20 s on 4 vCPUs (AMD EPYC).", "Our DFT code, HSE06 single point with band energies (40 atoms, 16 k-points, bands at 1 k-point): 2.2 min on 16 vCPUs (AMD EPYC).", "Our DFT code, r²SCAN single point with band energies (40 atoms, 54 k-points, bands at 4 k-points): 14 s on 16 vCPUs (AMD EPYC).", "Our DFT code, r²SCAN DFPT Γ-point phonons, permittivity and Born charges with their ground state (40 atoms, 24 k-points, further k-points of its own for the field's response): 2.5 min on 16 vCPUs (AMD EPYC).", "pydefect, finite-size charge corrections, 180 runs: 2 to 4 s each on 4 vCPUs, summing to 6.9 min.", "Our DFT code, r²SCAN DFPT permittivity and Born charges with their ground state (40 atoms, 24 k-points, further k-points of its own for the field's response): 35 s on 16 vCPUs (AMD EPYC).", "Our DFT code, RPA@r²SCAN dielectric matrix at one q-point with its ground state (40 atoms, 2 k-points, 1,590 empty bands, 150 eV screening cutoff): 63 s on 16 vCPUs (AMD EPYC).", "Our DFT code, DD-RSH-CAM single point (40 atoms, 16 k-points): 3.3 min on 16 vCPUs (AMD EPYC).", "Our DFT code, DD-RSH-CAM's screened stand-in single point with band energies (40 atoms, 16 k-points, bands at 1 k-point): 2.8 min on 16 vCPUs (AMD EPYC).", "Its runs, timed or not, include those on the perfect crystal, and any on an element, but not those behind its hull of competing phases."]}}